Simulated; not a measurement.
{"case": "Be in place of Ga at the interface of Pt(311) on GaN(10-10)", "method": "The results below are calculated by density functional theory, and not measured. Each follows the name of its functional. The learned potential PET-MAD relaxed 83 starting structures. From its lowest, undistorted sites and displacements of the best, r²SCAN in our DFT code (PAW, 500 eV, Gaussian smearing of 0.1 eV) relaxed 21 to 0.02 eV/Å on a shifted 4×3 k-mesh, and gave the listed sites' values on 7×5. The slab has a dipole correction. Its two ends are held, at the distance that PET-MAD's relaxation or else the clean cell gave, unless r²SCAN's stress across it was over 0.3 GPa and so reset that. HSE06, also in our DFT code, ran on the whole cell at r²SCAN's structures. Its value is its difference from r²SCAN on 4×3, added to r²SCAN's. Taking that on 2×2 instead moves the energies and shifts that are given by up to 0.04 eV. For 4 of HSE06's sites our DFT code warned that a state with a gap or unpaired electrons might lie lower, which wasn't pursued. Band edges are the bulk crystal's in the same functional, placed in the cell by the potential at its atoms. For the lower density, only each region's lowest site, and any undistorted rival of a distorted one, were relaxed again by r²SCAN in a wider cell, with spin where they had it and values on 3×3. The meshes leave a change of under about 0.03 eV between the densities unresolved. A site has spin only where a moment is given. Nothing has spin–orbit coupling.", "check_against_measurements": "Too few measurements were found to check this method on compounds: r²SCAN missed 5 measured shifts of the barrier, all but one by hydrogen at an unknown density, by 0.06 eV (root mean square), against 0.14 eV for guessing no change. At contacts on Si and Ge the same method failed its checks of both segregation energies and shifts. No measurement tested a segregation or partition energy at a contact on a compound, which site is lowest, the barriers themselves, or any value in HSE06 or at the lower density.", "numerical_checks": "In 24 cases at contacts, r²SCAN single points in VASP came within 0.08 eV of our DFT code's for one segregation energy each and any shift, and a finer k-mesh moved those by up to 0.04 eV. A longer search found no lower site for that energy but for a form of Se in Si that only a dense sheet can take. A slab thinner by a fifth moved four dopants' energies at one contact by up to 0.07 eV from the semiconductor's interior and 0.13 eV from the metal's.", "limits": "This is one ordered interface at 0 K, with one dopant atom in each cell. It has no steps, dislocations, vacancies, clusters or second phases, which can dominate a real sample, and nothing tests whether so much of the dopant would dissolve.", "interface": "Calculated figures here are r²SCAN's, unless another method is named. Pt (fcc, space group Fm-3m, with a = 3.94 Å before straining) is laid with its (311) face on GaN(10-10), and its [1 −2 −1] direction along the semiconductor's [1 −2 1 0]. The semiconductor has r²SCAN's own lattice, and the contact is strained to fit it, by −1.1% along that direction and −2.8% across it. That leaves it under a mean compression of 3.6 GPa, which a relaxed film lacks. That stress raises a dopant's energy inside the contact by about 0.11 eV for each 5 Å³ that it adds, and does the opposite for one that shrinks the crystal. This orientation was picked because it fits a small cell, and needn't be the one in which a real film grows. The GaN ends in a plane of 3 Ga and 3 N. The next plane has 1 Pt, and the one over it 4 Pt. At the interface, 1 Pt lies off the contact's own sites, and is counted with it. The bonds from the semiconductor to the contact, up to 1.2 times the sum of the covalent radii, are 4 Ga–Pt of 2.41 to 2.87 Å and 3 N–Pt of 2.08 to 2.10 Å. The contact lacks 1 Pt, whose site 2.3 Å over the boundary is empty. The slab has 23 Å of the semiconductor under 15 Å of the contact. The contact's far face is held on the strained crystal's sites, and is bare. Hydrogen closes every bond of the semiconductor's far face. The learned potential PET-MAD searched over where the contact begins and how the two lie, with single atoms of Pt added or removed, and r²SCAN relaxed 10 of its lowest structures. The lowest of those was taken. Short anneals with that potential then found no lower arrangement of the same atoms. The search may have missed a lower structure, and kept only abrupt ones, so any mixing or further reaction of the two crystals is left out. The structure wasn't compared with a measured one.", "definitions": "The segregation energy is that of the cell with Be on the lowest site found at the interface, less that with it on the lowest found in one side's interior, both in place of Ga. It is negative where the dopant prefers the interface, which reaches from about 4.0 Å under the boundary to 4.1 Å over it. The boundary is the height at which GaN, below, meets Pt. The energies in sites count from that lowest site at the interface. Every cell is neutral and has one dopant, so in an interior too the dopants form a sheet. Its carriers can pass to the other side, 1 to 2 nm away, so that reference isn't a bulk crystal's at a set Fermi level. The shift is the doped cell's barrier for electrons less the clean cell's, from the electrostatic potential at the deep atoms of each side, so that it includes any band bending in the first 1 to 2 nm. The barrier for holes changes by as much the other way. A barrier lies between the Fermi level and a band edge of bulk GaN, and is negative where the Fermi level is in that band. It wasn't tried in place of N or Pt or as an interstitial, where it may lie lower.", "warnings": ["Some of these results are doubtful; see the notes after them."], "dopant_density_in_1e14_per_cm2": 2.02, "segregation_energy_eV": {"from the interior of GaN": {"r2SCAN": -1.33, "HSE06": -1.78}}, "electron_barrier_shift_eV": {"r2SCAN": 0.02, "HSE06": 0.03}, "lowest_site_at_the_interface": {"relaxed_in": "r2SCAN", "place": "the first atomic layer of GaN", "sort": "in place of Ga", "height_over_the_boundary_A": -1.4, "neighbours": "3 N at 1.70 to 1.72 Å", "replaces_atom": 93, "moved_off_that_site_A": 0.5}, "barriers_eV": {"r2SCAN": {"clean": {"for electrons": 1.44, "for holes": 0.92}, "doped": {"for electrons": 1.46, "for holes": 0.9}}, "HSE06": {"clean": {"for electrons": 1.94, "for holes": 1.25}, "doped": {"for electrons": 1.97, "for holes": 1.22}}}, "at_a_lower_density_in_r2SCAN": {"dopant_density_in_1e14_per_cm2": 0.67, "segregation_energy_eV": {"from the interior of GaN": null}, "electron_barrier_shift_eV": 0.02, "neighbours_at_the_interface": "3 N at 1.70 to 1.71 Å"}, "sites": [{"relaxed_in": "r2SCAN", "place": "the interior of GaN", "sort": "in place of Ga", "height_over_the_boundary_A": -12.9, "neighbours": "4 N at 1.80 to 1.84 Å", "replaces_atom": 55, "counts_as_the_interface": false, "energy_eV": {"r2SCAN": 1.33, "HSE06": 1.78}, "raises_the_upper_ends_levels_against_the_lowers_by_eV": {"r2SCAN": -0.9}}, {"relaxed_in": "r2SCAN", "place": "the sixth atomic layer of GaN", "sort": "in place of Ga", "height_over_the_boundary_A": -7.4, "neighbours": "4 N at 1.80 to 1.84 Å", "replaces_atom": 73, "counts_as_the_interface": false, "energy_eV": {"r2SCAN": 1.16}, "raises_the_upper_ends_levels_against_the_lowers_by_eV": {"r2SCAN": -0.86}}, {"relaxed_in": "r2SCAN", "place": "the third atomic layer of GaN", "sort": "in place of Ga", "height_over_the_boundary_A": -3.8, "neighbours": "4 N at 1.78 to 1.85 Å", "replaces_atom": 89, "counts_as_the_interface": true, "energy_eV": {"r2SCAN": 0.69, "HSE06": 0.77}, "electron_barrier_shift_eV": {"r2SCAN": 0.83, "HSE06": 1.06}}, {"relaxed_in": "r2SCAN", "place": "the second atomic layer of GaN", "sort": "in place of Ga", "height_over_the_boundary_A": -2.0, "neighbours": "4 N at 1.77 to 1.82 Å", "replaces_atom": 101, "counts_as_the_interface": true, "energy_eV": {"r2SCAN": 0.34}, "electron_barrier_shift_eV": {"r2SCAN": 0.4}}, {"relaxed_in": "r2SCAN", "place": "the first atomic layer of GaN", "sort": "in place of Ga", "height_over_the_boundary_A": -1.4, "neighbours": "3 N at 1.69 to 1.72 Å", "replaces_atom": 103, "moved_off_that_site_A": 0.5, "largest_move_of_another_atom_A": 0.8, "counts_as_the_interface": true, "energy_eV": {"r2SCAN": 0.13, "HSE06": 0.09}, "electron_barrier_shift_eV": {"r2SCAN": 0.03, "HSE06": 0.06}}, {"relaxed_in": "r2SCAN", "place": "the first atomic layer of GaN", "sort": "in place of Ga", "height_over_the_boundary_A": -1.4, "neighbours": "3 N at 1.70 to 1.72 Å", "replaces_atom": 93, "moved_off_that_site_A": 0.5, "counts_as_the_interface": true, "energy_eV": {"r2SCAN": 0.0, "HSE06": 0.0}, "electron_barrier_shift_eV": {"r2SCAN": 0.02, "HSE06": 0.03}}, {"relaxed_in": "r2SCAN", "place": "the first atomic layer of GaN", "sort": "in place of Ga", "height_over_the_boundary_A": -1.3, "neighbours": "3 N at 1.71 to 1.75 Å and 1 Pt at 2.44 Å", "replaces_atom": 113, "counts_as_the_interface": true, "energy_eV": {"r2SCAN": 0.17}, "electron_barrier_shift_eV": {"r2SCAN": 0.09}}], "change_in_an_electrons_potential_energy": {"about": "In r²SCAN, with the dopant on that lowest site: the median over the other atoms in slices of 4 Å, against the deep atoms of GaN.", "height_over_the_boundary_A": [-24, -22, -18, -14, -10, -6, -2, 2, 6, 10, 14], "eV": [-0.01, -0.01, 0.0, 0.0, 0.01, 0.02, 0.02, -0.03, -0.02, -0.02, -0.02]}, "why_null": ["For the lower density's energy from GaN: a run gave no sound result."], "structures": {"about": "Cartesian positions in Å, both relaxed in r²SCAN. The doped one has the lowest site at the interface, and began from PET-MAD's relaxed structure. Atoms count from 1.", "cell": [[3.1829, 5.1839, 0.0], [-6.3657, 5.1839, 0.0], [0.0, 0.0, 54.2164]], "boundary_z": 32.01, "held_atoms": [1, 2, 3, 4, 17, 18, 19, 20, 33, 34, 35, 36, 49, 50, 51, 52, 53, 54, 141, 142, 149, 150, 157, 158, 165, 166], "clean": ["Ga 0.003 0.055 7.989", "N -3.180 8.450 8.123", "Ga -4.771 7.757 9.000", "N -4.771 5.823 8.976", "Ga -4.773 5.187 10.806", "N -1.590 8.416 10.818", "Ga -3.182 7.775 11.741", "N -3.182 5.823 11.734", "Ga -3.183 5.186 13.571", "N -3.183 3.232 13.575", "Ga -1.592 7.777 14.494", "N -1.592 5.824 14.492", "Ga -1.594 5.186 16.330", "N -1.594 3.233 16.331", "Ga -3.186 2.594 17.249", "N -0.002 5.825 17.249", "Ga 0.003 5.239 7.989", "N 0.003 3.266 8.123", "Ga -1.588 2.573 9.001", "N 1.595 5.823 8.976", "Ga 1.593 5.187 10.806", "N 1.593 3.232 10.818", "Ga 0.001 2.591 11.741", "N 0.001 0.639 11.734", "Ga -6.366 5.186 13.571", "N -3.183 8.416 13.575", "Ga -4.775 7.777 14.494", "N -4.775 5.824 14.492", "Ga -4.776 5.186 16.330", "N -1.594 8.417 16.331", "Ga -3.185 7.778 17.250", "N -3.185 5.825 17.249", "Ga -3.180 5.239 7.989", "N -3.180 3.266 8.123", "Ga -1.588 7.757 9.000", "N -1.588 5.823 8.976", "Ga -1.590 5.187 10.806", "N -1.590 3.232 10.818", "Ga -3.182 2.591 11.741", "N 0.001 5.823 11.734", "Ga 0.000 5.186 13.571", "N -0.001 3.233 13.575", "Ga -1.592 2.593 14.494", "N 1.591 5.824 14.492", "Ga 1.589 5.186 16.330", "N 1.589 3.233 16.331", "Ga -0.002 2.594 17.249", "N -0.002 0.641 17.249", "H 0.003 0.512 6.500", "H -3.180 8.093 7.168", "H 0.004 5.696 6.500", "H 0.003 2.909 7.168", "H -3.180 5.697 6.500", "H -3.180 2.909 7.168", "Ga -0.004 5.186 19.086", "N -0.004 3.233 19.086", "Ga -1.596 2.594 20.004", "N 1.587 5.825 20.005", "Ga 1.585 5.186 21.843", "N 1.585 3.233 21.843", "Ga -0.008 2.594 22.761", "N -0.009 0.641 22.765", "Ga 3.170 5.188 24.605", "N -3.191 8.418 24.598", "Ga -3.187 5.186 19.088", "N -3.187 3.233 19.087", "Ga -1.595 7.779 20.006", "N -1.595 5.826 20.006", "Ga -1.596 5.187 21.843", "N -1.597 3.234 21.841", "Ga -3.186 2.595 22.762", "N -0.005 5.826 22.762", "Ga -0.007 5.187 24.600", "N -0.011 3.234 24.596", "Ga -6.369 5.186 19.087", "N -3.187 8.417 19.087", "Ga -4.779 7.778 20.006", "N -4.778 5.825 20.008", "Ga -4.780 5.187 21.847", "N -1.596 8.418 21.845", "Ga -3.189 7.779 22.761", "N -3.186 5.826 22.764", "Ga -3.186 5.187 24.603", "N -3.184 3.234 24.599", "Ga 1.579 2.598 25.512", "N -4.782 5.829 25.510", "Ga -4.785 5.186 27.345", "N -1.593 8.418 27.337", "Ga -3.191 7.770 28.231", "N -3.190 5.826 28.246", "Ga -3.184 5.212 30.094", "N -3.186 3.259 30.089", "Ga -1.627 7.899 31.062", "N -1.657 5.940 31.061", "Ga -1.595 2.595 25.527", "N 1.576 5.827 25.530", "Ga 1.567 5.197 27.377", "N 1.577 3.245 27.344", "Ga 0.008 2.612 28.294", "N -0.010 0.662 28.254", "Ga -3.205 10.353 30.075", "N -3.207 8.422 30.034", "Ga -4.743 7.758 31.079", "N -4.803 5.825 30.945", "Ga -1.595 7.776 25.508", "N -1.592 5.822 25.527", "Ga -1.588 5.181 27.370", "N -1.593 3.229 27.372", "Ga -0.017 7.768 28.272", "N -0.019 5.814 28.350", "Ga -0.033 5.197 30.253", "N 0.025 3.252 30.167", "Ga -1.600 2.587 30.979", "N 1.622 5.834 31.016", "Pt 2.011 5.573 33.048", "Pt 0.577 2.207 34.222", "Pt 2.153 4.237 35.492", "Pt -5.792 6.114 36.656", "Pt -4.216 8.026 37.919", "Pt -1.785 3.054 33.333", "Pt -0.183 4.943 34.361", "Pt -1.847 1.635 35.580", "Pt -0.261 3.526 36.775", "Pt 1.338 5.441 37.948", "Pt -2.341 5.676 33.024", "Pt -1.047 7.704 34.253", "Pt -2.661 4.301 35.515", "Pt -1.091 6.170 36.737", "Pt -2.664 2.859 37.962", "Pt -4.751 4.704 32.700", "Pt -3.456 6.788 35.441", "Pt -1.843 8.773 36.655", "Pt -3.439 5.450 37.940", "Pt -3.514 8.194 33.199", "Pt -5.812 4.751 39.122", "Pt -4.232 6.637 40.386", "Pt -2.640 8.533 41.590", "Pt -4.232 5.237 42.849", "Pt -2.639 7.140 44.046", "Pt -4.255 3.844 45.312", "Pt -2.698 5.725 46.494", "Pt -1.103 7.622 47.716", "Pt -0.257 2.157 39.173", "Pt 1.342 4.051 40.374", "Pt -0.246 0.752 41.588", "Pt 1.346 2.649 42.826", "Pt -3.428 9.728 44.034", "Pt -5.047 6.437 45.300", "Pt -3.494 8.317 46.494", "Pt -5.081 5.030 47.716", "Pt -1.063 4.747 39.201", "Pt 0.533 6.641 40.410", "Pt -1.051 3.346 41.629", "Pt 0.549 5.241 42.846", "Pt -1.037 1.950 44.044", "Pt 0.526 3.844 45.300", "Pt 2.076 5.725 46.494", "Pt 0.489 2.438 47.716", "Pt -1.850 7.338 39.165", "Pt -3.448 4.044 40.408", "Pt -1.849 5.941 41.624", "Pt -0.257 7.830 42.865", "Pt -1.843 4.544 44.053", "Pt -0.274 6.433 45.310", "Pt -1.902 3.133 46.494", "Pt -0.307 5.030 47.716"], "doped": ["Ga 0.003 0.055 8.110", "N -3.180 8.450 8.244", "Ga -4.771 7.757 9.122", "N -4.771 5.823 9.097", "Ga -4.780 5.180 10.926", "N -1.598 8.409 10.941", "Ga -3.190 7.763 11.862", "N -3.189 5.811 11.856", "Ga -3.198 5.165 13.692", "N -3.199 3.212 13.697", "Ga -1.608 7.752 14.615", "N -1.607 5.799 14.614", "Ga -1.616 5.152 16.451", "N -1.617 3.199 16.453", "Ga -3.209 2.556 17.371", "N -0.025 5.786 17.371", "Ga 0.003 5.239 8.110", "N 0.003 3.266 8.245", "Ga -1.588 2.573 9.122", "N 1.595 5.823 9.097", "Ga 1.586 5.180 10.926", "N 1.585 3.225 10.941", "Ga -0.007 2.579 11.862", "N -0.006 0.627 11.856", "Ga -6.380 5.165 13.692", "N -3.199 8.396 13.697", "Ga -4.791 7.752 14.615", "N -4.790 5.799 14.614", "Ga -4.798 5.152 16.451", "N -1.617 8.383 16.453", "Ga -3.209 7.739 17.371", "N -3.208 5.786 17.372", "Ga -3.180 5.239 8.110", "N -3.180 3.266 8.245", "Ga -1.588 7.757 9.122", "N -1.588 5.823 9.097", "Ga -1.597 5.180 10.926", "N -1.598 3.225 10.941", "Ga -3.190 2.579 11.862", "N -0.006 5.811 11.856", "Ga -0.015 5.165 13.692", "N -0.016 3.212 13.697", "Ga -1.608 2.568 14.615", "N 1.576 5.799 14.614", "Ga 1.567 5.152 16.451", "N 1.566 3.199 16.453", "Ga -0.026 2.555 17.370", "N -0.025 0.602 17.372", "H 0.003 0.512 6.622", "H -3.180 8.093 7.289", "H 0.004 5.696 6.622", "H 0.003 2.909 7.290", "H -3.180 5.697 6.622", "H -3.180 2.909 7.290", "Ga -0.033 5.139 19.208", "N -0.035 3.186 19.209", "Ga -1.626 2.543 20.127", "N 1.557 5.774 20.129", "Ga 1.548 5.126 21.965", "N 1.546 3.173 21.965", "Ga -0.045 2.531 22.885", "N -0.045 0.578 22.886", "Ga 3.127 5.116 24.723", "N -3.238 8.346 24.717", "Ga -3.216 5.139 19.209", "N -3.217 3.186 19.210", "Ga -1.626 7.727 20.127", "N -1.625 5.774 20.129", "Ga -1.633 5.127 21.966", "N -1.634 3.174 21.966", "Ga -3.225 2.530 22.884", "N -0.042 5.761 22.889", "Ga -0.050 5.114 24.727", "N -0.054 3.162 24.725", "Ga -6.399 5.139 19.208", "N -3.217 8.369 19.210", "Ga -4.810 7.726 20.127", "N -4.808 5.773 20.130", "Ga -4.817 5.126 21.967", "N -1.634 8.357 21.967", "Ga -3.229 7.714 22.880", "N -3.225 5.761 22.885", "Ga -3.233 5.112 24.722", "N -3.231 3.159 24.723", "Ga 1.538 2.521 25.639", "N -4.827 5.753 25.632", "Ga -4.839 5.097 27.462", "N -1.660 8.330 27.452", "Ga -3.244 7.676 28.375", "N -3.259 5.728 28.385", "Ga -3.267 5.076 30.240", "N -3.374 3.129 30.224", "Be -1.676 7.612 30.729", "N -1.715 5.942 31.037", "Ga -1.642 2.519 25.649", "N 1.538 5.750 25.655", "Ga 1.527 5.114 27.502", "N 1.534 3.159 27.479", "Ga -0.044 2.517 28.411", "N -0.047 0.564 28.398", "Ga -3.222 10.229 30.225", "N -3.150 8.299 30.221", "Ga -4.786 7.712 31.175", "N -4.858 5.773 31.123", "Ga -1.647 7.696 25.625", "N -1.642 5.743 25.648", "Ga -1.648 5.102 27.493", "N -1.647 3.147 27.497", "Ga -0.079 7.690 28.381", "N -0.065 5.736 28.434", "Ga -0.102 5.128 30.330", "N -0.041 3.180 30.267", "Ga -1.719 2.509 31.023", "N 1.566 5.764 31.065", "Pt 1.953 5.716 33.097", "Pt 0.636 2.380 34.091", "Pt 2.184 4.348 35.505", "Pt -5.750 6.243 36.623", "Pt -4.203 8.116 37.920", "Pt -1.785 3.199 33.332", "Pt -0.185 5.044 34.398", "Pt -1.808 1.756 35.575", "Pt -0.243 3.624 36.768", "Pt 1.363 5.533 37.925", "Pt -2.286 5.860 33.024", "Pt -1.004 7.824 34.270", "Pt -2.656 4.415 35.540", "Pt -1.072 6.275 36.754", "Pt -2.657 2.957 37.972", "Pt -4.794 5.177 33.078", "Pt -3.419 6.912 35.394", "Pt -1.836 8.880 36.671", "Pt -3.433 5.554 37.942", "Pt -3.411 8.427 33.175", "Pt -5.804 4.832 39.125", "Pt -4.226 6.706 40.392", "Pt -2.634 8.588 41.602", "Pt -4.227 5.279 42.854", "Pt -2.633 7.165 44.049", "Pt -4.253 3.855 45.313", "Pt -2.698 5.725 46.494", "Pt -1.103 7.622 47.716", "Pt -0.240 2.235 39.156", "Pt 1.353 4.119 40.370", "Pt -0.237 0.810 41.584", "Pt 1.351 2.690 42.830", "Pt -3.425 9.754 44.038", "Pt -5.047 6.449 45.302", "Pt -3.494 8.317 46.494", "Pt -5.081 5.030 47.716", "Pt -1.052 4.828 39.195", "Pt 0.548 6.707 40.393", "Pt -1.041 3.402 41.615", "Pt 0.560 5.282 42.836", "Pt -1.032 1.976 44.039", "Pt 0.527 3.857 45.299", "Pt 2.076 5.725 46.494", "Pt 0.489 2.438 47.716", "Pt -1.844 7.421 39.178", "Pt -3.442 4.114 40.415", "Pt -1.838 5.996 41.628", "Pt -0.245 7.869 42.859", "Pt -1.835 4.567 44.051", "Pt -0.270 6.446 45.305", "Pt -1.902 3.133 46.494", "Pt -0.307 5.030 47.716"]}, "notes_on_the_results": {"warnings": ["In r²SCAN a site about halfway to the interior of GaN differs from the like site there by −0.17 eV, so that reference depends on its depth or its neighbours."]}, "run_times": ["r²SCAN relaxation in our DFT code, 28 runs (166 atoms): 413 to 1,227 s each on 16 vCPUs (AMD EPYC, Intel Xeon).", "search of the dopant's sites with the learned potential PET-MAD (166 atoms): 349 s on 16 vCPUs (AMD EPYC).", "r²SCAN single point in our DFT code, 20 runs (166 atoms): 111 to 1,327 s each on 16 vCPUs (AMD EPYC, Intel Xeon).", "run in our DFT code that needed a larger machine (166 atoms): 1,379 s on 16 vCPUs (AMD EPYC).", "r²SCAN single point in our DFT code (166 atoms): 812 s on 32 vCPUs (AMD EPYC).", "HSE06 single point in our DFT code, 5 runs (166 atoms): 512 to 1,030 s each on 60 vCPUs (Intel Xeon).", "HSE06 single point in our DFT code, 5 runs (166 atoms): 198 to 375 s each on 32 vCPUs (AMD EPYC, Intel Xeon).", "r²SCAN relaxation in our DFT code, 6 runs (498 atoms): 899 to 1,797 s each on 60 vCPUs (AMD EPYC, Intel Xeon).", "r²SCAN single point in our DFT code, 3 runs (498 atoms): 662 to 1,192 s each on 60 vCPUs (Intel Xeon).", "r²SCAN relaxation in our DFT code, with no result as it passed its time limit: 14,404 s on 60 vCPUs (Intel Xeon).", "r²SCAN band edges of a bulk crystal in our DFT code, 2 runs (4 atoms): 7 to 9 s each on 16 vCPUs (AMD EPYC).", "HSE06 band edges of a bulk crystal in our DFT code (4 atoms): 11 s on 16 vCPUs (AMD EPYC)."]}